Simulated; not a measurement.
{"formula": "Sr2NiPd4Ge3", "space_group": "P-4m2", "property": "relaxed structure and formation energy", "method": {"name": "r²SCAN", "program": "dft", "known_error": "On magnetic metals in our tests, it missed measured formation enthalpies by 0.08 eV per atom and volumes by 2% on average. Its competing phases and elements may have used any of our builds. Put on one zero, their energies agreed within 0.13 meV per atom in nine of ten, but about one magnetic run in fifty ended in another state."}, "notes": ["A learned potential took the relaxation's first steps, and DFT finished it. No distortion of lower symmetry was looked for, except any that an order of spins or orbitals brings, so the crystal may be unstable against one.", "The hull is built from a list of measured and predicted phases of these elements, in the same method. Most of those were relaxed by a learned potential and then loosely by DFT, which in a few left the potential's cell as it was.", "In our tests the cohesive energies of 22 transition metals missed by 0.4 eV per atom on average, and a compound carries its elements' errors in proportion.", "The states at the Fermi level are averaged over about 0.1 eV.", "A label such as Pd1 counts that element's sites, in the structure's order.", "Our list of phases has no other structure of this formula, so none was compared.", "r²SCAN can give a metal moments that are too large, or that the real one lacks, and can choose the wrong order."], "caution": "Some of these results are doubtful; see the notes after them.", "structure": {"cell": {"a": 4.342, "c": 10.202}, "sites": [["Sr", "2g", 0, 0.5, 0.243], ["Ni", "1a", 0, 0, 0], ["Pd", "1c", 0.5, 0.5, 0.5], ["Pd", "1d", 0, 0, 0.5], ["Pd", "2g", 0, 0.5, 0.8735], ["Ge", "1b", 0.5, 0.5, 0], ["Ge", "2g", 0, 0.5, 0.6269]], "relaxed_in": "r²SCAN", "before_relaxation": {"source": "a calculated one from the Alexandria database", "space_group": "P-4m2", "cell": {"a": 4.395, "c": 10.237}, "sites": [["Sr", "2g", 0, 0.5, 0.2421], ["Ni", "1a", 0, 0, 0], ["Pd", "1c", 0.5, 0.5, 0.5], ["Pd", "1d", 0, 0, 0.5], ["Pd", "2g", 0, 0.5, 0.8714], ["Ge", "1b", 0.5, 0.5, 0], ["Ge", "2g", 0, 0.5, 0.6254]]}}, "values": {"formation_energy_eV_per_atom": -0.595, "energy_above_hull_meV_per_atom": 77, "cohesive_energy_eV_per_atom": 4.22, "band_gap_eV": 0.0, "states_at_fermi_level_per_eV_per_atom": 0.54, "unenhanced_sommerfeld_coefficient_mJ_per_K2_per_mol_of_atoms": 1.27, "density_g_per_cm3": 7.57, "volume_Å3_per_atom": 19.24, "magnetic_order": "antiferromagnetic", "kind_of_order_is_decided_in_this_method": true, "net_moment_μB_per_formula_unit": 0.0, "dimensions_of_bonding": 3, "is_polar": false, "nearest_neighbours_Å": {"Pd–Ge": 2.52, "Ni–Pd": 2.53, "Sr–Pd": 3.29}, "neighbours": {"Sr": "8 Pd (4 at 3.29 and 4 at 3.40 Å), 2 Ni at 3.30 Å and 6 Ge (2 at 3.30 and 4 at 3.35 Å) [1 more Ge at 3.92 Å]", "Ni": "4 Pd at 2.53 Å, 4 Ge at 3.07 Å and 4 Sr at 3.30 Å", "Pd1 and Pd2": "4 Ge at 2.53 Å, 4 Pd at 3.07 Å and 4 Sr at 3.40 Å", "Pd3": "3 Ge (1 at 2.52 and 2 at 2.53 Å), 2 Ni at 2.53 Å and 4 Sr at 3.29 Å", "Ge1": "4 Pd at 2.53 Å, 4 Ni at 3.07 Å and 4 Sr at 3.30 Å", "Ge2": "5 Pd (1 at 2.52 and 4 at 2.53 Å) and 4 Sr at 3.35 Å [1 more Sr at 3.92 Å]"}, "lowest_mixture_of_other_formulas": [{"formula": "SrPd3Ge", "space_group": "I4_1md", "share_of_atoms": 0.4, "formation_energy_eV_per_atom": -0.696, "structure_is_by_analogy": true}, {"formula": "Sr3Pd4Ge4", "space_group": "Immm", "share_of_atoms": 0.22, "formation_energy_eV_per_atom": -0.773, "structure_is_from": "OQMD"}, {"formula": "SrPd2Ge2", "space_group": "I4/mmm", "share_of_atoms": 0.2, "formation_energy_eV_per_atom": -0.731, "structure_is_from": "the Materials Project"}, {"formula": "SrNi5Ge3", "space_group": "Cmcm", "share_of_atoms": 0.18, "formation_energy_eV_per_atom": -0.428, "structure_is_from": "Alexandria"}], "energy_above_that_mixture_meV_per_atom": 77}, "notes_on_the_results": {"notes": ["The formation energy is relative to fcc Sr (ferromagnetic in r²SCAN, unlike the real metal; the moments lower that metal by about 8 meV per Sr atom), ferromagnetic fcc Ni, fcc Pd (ferromagnetic in r²SCAN, unlike the real metal; the moments lower that metal by about 10 meV per Pd atom) and diamond Ge.", "In its magnetic order, a distortion shifts atoms by up to 0.02 Å, which is averaged out in the structure that is given."]}, "run_times": {"relaxation_and_ground_state": ["The learned potential PET-OMat, first guess at the structure, which DFT may not use (10 atoms): 9 s on 4 vCPUs (AMD EPYC).", "r²SCAN single point, 9 runs (10 atoms): from 18 s (64 k-points, spin-polarised) to 46 s (486 k-points) on 4 vCPUs, summing to 4.8 min.", "r²SCAN single point, 10 runs (spin-polarised): from 14 s (20 atoms, 96 k-points, light settings) to 78 s (20 atoms, 256 k-points) on 16 vCPUs (AMD EPYC), summing to 5.6 min.", "r²SCAN relaxation (10 atoms, 196 k-points, 5 steps): 46 s on 4 vCPUs (AMD EPYC).", "r²SCAN relaxation, 5 runs: from 21 s (10 atoms, 486 k-points, 5 steps) to 1.9 min (20 atoms, 256 k-points, spin-polarised, 4 steps) on 16 vCPUs (AMD EPYC), summing to 4.5 min.", "r²SCAN single point (20 atoms, 100 k-points, spin-polarised, light settings): 2.3 min on 16 vCPUs (AMD EPYC).", "r²SCAN single point with band energies (20 atoms, 256 k-points, bands at 113 k-points, spin-polarised): 2.0 min on 16 vCPUs (AMD EPYC).", "Together these used 4.2 vCPU-hours."]}}